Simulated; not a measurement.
{"formula": "Al2IrO6", "space_group": "P4_2/mnm", "property": "electric field gradients and quadrupole couplings", "method": {"name": "r²SCAN", "program": "dft", "known_error": "These runs use the DFT code's usual PAW data, as the ground state did."}, "notes": ["The gradients are for atoms at rest. Vzz is the tensor's principal value of largest size. A coupling is the size of eQVzz/h, for the isotope's tabulated quadrupole moment Q (Stone, IAEA, INDC(NDS)-0833, 2021). A site's number counts its element's sites in the structure's order.", "Spin–orbit coupling is left out, which can move the gradients at and beside Ir. In our tests it moved some heavy elements' by next to nothing, and Bi's in Bi₂Se₃ by over half.", "The gradients are those of the magnetic state, whose order, uneven filling of the orbitals or slight distortion can give a site a gradient or an asymmetry that the structure's symmetry forbids. Where it makes a site's atoms differ, the largest is given. An NQR line leaves out the hyperfine field of that order, which would split it.", "The gradient at Ir depends on how its open d shell is filled, which spin–orbit coupling, left out here, can change. In our tests on four salts of Fe with nearly degenerate d orbitals, the splittings were mostly 1.6 to 3 times too large.", "The remaining notes are on the crystal's structure and ground state.", "Without a U, r²SCAN can turn an insulating oxide or halide with moments into a metal.", "The magnetic orders were compared without spin–orbit coupling, which is strong on Ir, and can change which is lowest.", "r²SCAN can give a metal moments that are too large, or that the real one lacks, and can choose the wrong order."], "caution": "Some of these results are doubtful; see the notes after them.", "structure": {"cell": {"a": 4.398, "c": 8.812}, "sites": [["Al", "4e", 0, 0, 0.332], ["Ir", "2a", 0, 0, 0], ["O", "4f", 0.3031, 0.3031, 0], ["O", "8j", 0.301, 0.301, 0.3299]], "relaxed_in": "r²SCAN", "starting_structure": "a calculated one from the Alexandria database"}, "values": {"sites": {"Al": {"Vzz_1e21_V_per_m2": 1.1, "asymmetry": 0.81, "isotope": "27Al", "quadrupole_coupling_size_MHz": 3.89, "highest_NQR_line_MHz": 1.06}, "Ir": {"Vzz_1e21_V_per_m2": -40.3, "asymmetry": 0.77, "Vzz_axis": "along c", "isotope": "191Ir", "quadrupole_coupling_size_MHz": 795, "highest_NQR_line_MHz": 435}, "O1": {"Vzz_1e21_V_per_m2": 5.6, "asymmetry": 0.58, "isotope": "17O", "quadrupole_coupling_size_MHz": 3.47, "highest_NQR_line_MHz": 0.984}, "O2": {"Vzz_1e21_V_per_m2": 6.78, "asymmetry": 0.19, "isotope": "17O", "quadrupole_coupling_size_MHz": 4.2, "highest_NQR_line_MHz": 1.25}}}, "ground_state": {"method": "r²SCAN", "program": "dft", "energy_above_hull_meV_per_atom": 41, "magnetic_order": "antiferromagnetic"}, "notes_on_the_results": {"notes": ["By Löwdin's projections in the DFT code, Ir's d orbitals hold 6.65 electrons, and dxy + dx²−y² − (dxz + dyz)/2 − dz² is −0.36, with z along the axis of Vzz. These counts move charge from anions to cations, so they compare only between sites with like neighbours, and to about 0.03 electron. A positive imbalance makes Vzz more positive, but uneven p orbitals, which aren't counted, often outweigh it.", "The gradient at Ir is less sure than the known error says.", "At Al, O1 and O2, a coarser mesh of k-points may change the gradient by up to a quarter, or by 0.04 × 10²¹ V/m² where it is small.", "Where the asymmetry is near 1, Vzz's sign and axis say little.", "The remaining notes are on the crystal's structure and ground state.", "We don't give the band gap with spin–orbit coupling, which is in doubt."]}, "run_times": {"this_property": ["r²SCAN single point with electric field gradients (36 atoms, 294 k-points, spin-polarised): 55 s on 16 vCPUs (Intel Xeon).", "r²SCAN single point with electric field gradients on a coarser k-mesh as a check (36 atoms, 150 k-points, spin-polarised): 1.7 min on 4 vCPUs (Intel Xeon).", "r²SCAN single point (36 atoms, 256 k-points, spin-polarised): 63 s on 16 vCPUs (AMD EPYC).", "Together these used 38 vCPU-minutes."]}}